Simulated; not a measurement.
{"formula": "Zr2Cu2Au", "space_group": "P4/mbm", "property": "plasma frequency and Fermi velocity", "method": {"name": "r²SCAN", "program": "The DFT code and BoltzTraP2 26.3.1", "known_error": "In our tests on 28 metals, its plasma frequencies missed the measured ones by 13% in the median and were mostly too high, most of all in the magnets Fe and FeSn, at 1.7 and 2.6 times the measured."}, "notes": ["BoltzTraP2 interpolated the bands from 130 irreducible k-points. The sums over the Fermi surface are at 300 K, without spin–orbit coupling. The plasma frequency is Drude's, unscreened. All electrons are taken to have one mean free path λ, which isn't calculated. Correlations that make electrons heavier are left out."], "structure": {"cell": {"a": 6.902, "c": 3.585}, "sites": [["Zr", "4g", 0.172, 0.672, 0], ["Cu", "4h", 0.3748, 0.8748, 0.5], ["Au", "2b", 0, 0, 0.5]], "relaxed_in": "r²SCAN", "starting_structure": "a calculated one from the Alexandria database"}, "values": {"plasma_frequency_eV": 3.55, "rms_fermi_velocity_1e5_m_per_s": 3.0, "resistivity_times_mean_free_path_1e-16_ohm_m2": 12.3, "lowest_plasma_frequency_eV": 2.54, "highest_plasma_frequency_eV": 4.99, "resistivity_times_mean_free_path_along_best_axis_1e-16_ohm_m2": 6.42, "resistivity_times_mean_free_path_along_worst_axis_1e-16_ohm_m2": 22.5}, "ground_state": {"method": "r²SCAN", "program": "dft", "energy_above_hull_meV_per_atom": 22, "magnetic_order": "none"}, "notes_on_the_results": {"notes": ["The plasma frequency is 2.54 eV in the ab plane and 4.99 along c, with a root mean square of 3.55. On their own k-mesh, these sums have 0.91 states per eV and atom at the Fermi level.", "The resistivity times λ is 22.5 × 10⁻¹⁶ Ω m² in the ab plane and 6.42 along c, with a harmonic mean of 12.3."]}, "run_times": {"this_property": ["r²SCAN single point with band energies (10 atoms, 252 k-points, bands at 60 k-points): 20 s on 4 vCPUs (AMD EPYC).", "r²SCAN single point with band energies, 2 runs (10 atoms, 252 k-points): 10 s (bands at 130 k-points) and 14 s (bands at 320 k-points) on 16 vCPUs (AMD EPYC).", "BoltzTraP2, band interpolation and Boltzmann transport, 2 runs (10 atoms, 8 bands): 4 s (60 irreducible k-points) and 6 s (130 irreducible k-points) on 4 vCPUs (AMD EPYC).", "Together these used 8.4 vCPU-minutes."]}}